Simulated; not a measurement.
{"material": "amorphous SiO₂/largely crystalline HfO₂ with an oxide layer of 75% Li and 25% Sr", "family": "dipole layers between amorphous silica and largely crystalline hafnia", "design": {"dopant": "Sr", "codopant": "Li", "share": 75}, "added_cations_1e14_per_cm2": {"Li": 5.44, "Sr": 1.81}, "method": "Learned potentials made this structure. NEP89 quenched the two films, and PET-MAD relaxed them, and then, with every mass set to 25 u, melted the middle of the stack at 5000 K, held it at 3200 K for 4.5 ps, cooled it to 1400 K in 9 ps and then to 100 K, and relaxed it. r²SCAN at 500 eV (PAW, Γ point, dipole correction) then relaxed it for up to 12 steps, towards 0.12 eV/Å. Atoms tagged 0 stayed where the potentials put them, and those tagged 2 moved as one body. The undoped stacks' and crystalline oxides' values were calculated beforehand in the DFT code, with the same PAW files. A threshold shift is the vacuum step of a blank, which is the same stack with a layer of HfO₂, less this stack's.", "check_against_measurements": "This method missed its check: for six elements, differences between mean shifts were 0.32 V off, where 0.25 was allowed and predicting no change gives 0.44. That supports a large change's direction, and not its size. The other quantities are unchecked. No measured shift was compared for Li. Measured with Sr alone, in other stacks: the most negative of five caps of unknown dose (Kirsch et al., Applied Physics Letters, 2008), whose shifts were 0.25 to 0.6 V in size (Sivasubramani et al., VLSI Symposium 2007).", "limits": "There is no silicon channel, gate metal or fixed charge, and the layer was put at the interface by hand. The potentials have no explicit long-range electrostatics. PET-MAD's energies favour large dipoles more than r²SCAN's do, so it probably exaggerates differences between layers. The slab's free faces can set its gap. The melt's height is fixed by an assumed volume for each oxide, which the added thickness mostly repeats.", "note": "This is one small glass. Its step scatters from glass to glass by 0.6 to 1.2 V, depending on the layer, so only the mean of many is a prediction. A state's shares are as the DFT code divides it among the atoms, and another division would give other shares.", "zero_of_the_shifts": "The blank only adds HfO₂ to HfO₂, which should shift nothing, yet its vacuum step lies 0.26 ± 0.05 V from that of the stack with no layer, for an unknown cause. So the zero of these shifts is unsure by about that much, and those from the blank were mostly more negative than the measured ones.", "threshold_shift_of_all_cells_V": {"mean": -1.035, "standard_error": 0.076, "cells": 128, "mean_from_the_stack_with_no_layer": -0.77}, "r2SCAN": {"vacuum_step_hafnia_less_silica_eV": 1.36, "slab_gap_eV": 2.936, "highest_filled_state_shares": {"O": 0.95, "Si": 0.0, "Hf": 0.05, "Li": 0.0, "Sr": 0.0}, "lowest_empty_state_shares": {"O": 0.69, "Si": 0.3, "Hf": 0.0, "Li": 0.01, "Sr": 0.0}, "threshold_shift_V": -2.156, "largest_force_left_eV_per_angstrom": 0.037, "dopants": {"Li": {"effective_coordination_number": 3.33, "oxygen_bond_angstrom": 1.97, "share_of_its_oxygens_on_Si": 0.53, "share_of_its_oxygens_on_Hf": 0.68}, "Sr": {"effective_coordination_number": 5.3, "oxygen_bond_angstrom": 2.552, "share_of_its_oxygens_on_Si": 0.5, "share_of_its_oxygens_on_Hf": 0.83}}, "Si_O_Si_bridges": 43, "oxygens_on_one_Si": 10, "O_O_bonds": 0}, "structure_from_the_learned_potentials": {"cell_angstrom": [10.5, 10.5, 28.0], "elements": "O Si O O Si O O O Si O O O Si Si O O Si O O Si Si Si O O O O O O O Si Si O O Si O Si Si O Si O O O O O O O Si O O Si O Si O Si O Si O O O Si O O O Si O O Si Si O O O O O O Hf O O Hf O Hf O Hf O O Hf O O O O O O Hf O O Hf Hf O O Hf O Hf O O O O O O Hf Hf Hf O Hf O Hf Hf O Hf O O O O Hf O O O Hf Hf O O Hf O O O Hf O O Hf O O O Hf O O O O Li Sr Li O O Li O Sr Li Li O Li", "tags": "1110100111100111100000000110110111001101000010001111101001101001000010112221222212112121221121211111221121111122211211221122122112221211122212211111111111111", "positions_angstrom": [[0.055, 7.909, 12.151], [10.392, 9.516, 11.792], [5.959, 6.143, 9.282], [5.727, 4.44, 7.461], [1.253, 7.025, 11.561], [9.86, 3.636, 6.061], [4.069, 10.345, 7.8], [7.362, 8.025, 10.538], [3.666, 2.133, 13.453], [6.898, 3.836, 9.831], [5.661, 7.447, 12.492], [3.89, 1.062, 5.457], [5.192, 7.603, 6.245], [5.809, 1.004, 11.281], [0.917, 5.646, 10.678], [3.249, 5.744, 9.285], [1.712, 6.264, 9.37], [2.062, 2.992, 5.81], [9.553, 6.292, 6.219], [6.739, 4.906, 8.618], [4.602, 10.347, 6.254], [10.162, 10.208, 6.687], [0.714, 2.523, 7.997], [4.682, 3.587, 5.373], [3.867, 2.398, 7.716], [9.802, 0.013, 12.841], [2.378, 1.756, 12.431], [0.279, 1.008, 5.89], [8.963, 2.339, 9.412], [8.471, 8.659, 9.531], [3.622, 2.554, 6.096], [1.834, 7.732, 10.14], [4.919, 1.727, 12.42], [5.88, 8.299, 11.195], [6.201, 0.14, 6.422], [4.479, 6.776, 9.089], [2.448, 7.271, 14.253], [0.642, 1.646, 10.406], [4.22, 1.172, 8.742], [3.053, 0.814, 9.903], [7.399, 4.626, 5.485], [4.439, 8.884, 5.547], [8.222, 4.952, 7.932], [5.248, 6.187, 5.451], [5.474, 1.33, 9.691], [1.017, 6.368, 7.927], [5.783, 4.693, 5.868], [9.318, 7.638, 8.555], [7.872, 1.979, 13.968], [7.95, 3.494, 13.449], [1.474, 9.968, 11.443], [1.931, 0.999, 11.095], [8.898, 4.341, 14.479], [8.778, 4.847, 6.385], [5.696, 9.904, 11.555], [7.301, 9.563, 6.925], [8.658, 9.953, 6.146], [1.155, 6.725, 15.057], [6.571, 4.388, 13.725], [10.303, 7.266, 7.311], [7.314, 1.539, 11.269], [10.142, 0.188, 8.241], [4.367, 7.405, 7.616], [7.963, 2.859, 10.582], [7.586, 9.566, 8.527], [0.325, 8.695, 6.657], [10.347, 1.604, 9.008], [0.586, 2.57, 6.382], [8.511, 3.657, 11.894], [6.732, 8.081, 6.522], [9.492, 9.501, 10.44], [4.596, 8.048, 10.125], [8.916, 9.43, 20.613], [5.417, 6.707, 20.812], [1.917, 8.181, 22.198], [9.004, 0.494, 16.819], [3.658, 1.785, 22.621], [0.163, 0.344, 21.091], [5.41, 4.177, 20.615], [0.163, 5.593, 21.098], [8.737, 5.983, 16.749], [5.419, 8.18, 22.202], [2.243, 7.687, 17.533], [0.223, 1.616, 15.163], [7.164, 0.343, 21.099], [2.402, 8.874, 14.468], [7.162, 1.782, 22.627], [3.787, 0.011, 18.89], [0.167, 9.476, 22.565], [1.914, 6.706, 20.81], [7.062, 6.871, 14.96], [0.299, 1.43, 17.194], [1.913, 1.457, 20.806], [9.921, 8.374, 17.503], [8.911, 2.929, 22.202], [5.561, 9.357, 18.417], [9.923, 9.0, 15.021], [3.832, 6.722, 14.927], [8.978, 0.438, 14.662], [7.441, 3.67, 17.294], [1.911, 2.928, 22.199], [7.17, 9.476, 22.575], [2.408, 4.757, 16.671], [1.726, 10.416, 16.666], [3.666, 7.037, 22.621], [3.559, 3.651, 13.93], [3.706, 5.108, 18.844], [5.626, 4.09, 18.363], [0.989, 8.529, 16.232], [3.692, 6.42, 17.086], [0.163, 1.782, 22.623], [3.664, 5.593, 21.096], [8.916, 6.707, 20.811], [3.602, 0.949, 17.081], [1.764, 4.135, 18.433], [8.913, 1.46, 20.809], [8.922, 4.756, 18.332], [7.35, 8.612, 17.593], [3.669, 9.479, 22.573], [0.168, 7.034, 22.626], [10.355, 3.409, 17.526], [8.841, 9.803, 18.491], [5.422, 9.427, 20.616], [5.414, 1.456, 20.813], [7.122, 5.396, 19.056], [8.918, 8.18, 22.199], [7.164, 5.592, 21.1], [0.249, 5.429, 18.999], [7.092, 0.181, 19.041], [3.664, 0.343, 21.096], [7.154, 4.225, 22.576], [1.92, 9.428, 20.612], [3.567, 1.178, 14.77], [5.411, 2.931, 22.201], [2.094, 2.217, 17.923], [0.029, 0.363, 18.959], [7.267, 5.012, 15.689], [8.905, 4.179, 20.618], [7.168, 7.033, 22.627], [1.911, 4.178, 20.616], [8.325, 8.083, 15.951], [0.156, 4.225, 22.572], [3.66, 4.228, 22.573], [4.712, 2.574, 17.438], [7.463, 9.621, 14.887], [2.32, 9.09, 18.851], [0.754, 4.177, 14.956], [2.978, 9.211, 10.084], [4.885, 7.554, 18.126], [2.382, 6.758, 12.672], [4.596, 5.2, 13.672], [4.976, 10.076, 16.646], [5.179, 9.108, 14.437], [6.946, 6.333, 13.157], [1.781, 0.337, 14.599], [5.346, 5.091, 16.588], [3.985, 3.749, 15.866]]}, "structure_after_r2SCAN": {"cell_angstrom": [10.5, 10.5, 28.0], "elements": "O Si O O Si O O O Si O O O Si Si O O Si O O Si Si Si O O O O O O O Si Si O O Si O Si Si O Si O O O O O O O Si O O Si O Si O Si O Si O O O Si O O O Si O O Si Si O O O O O O Hf O O Hf O Hf O Hf O O Hf O O O O O O Hf O O Hf Hf O O Hf O Hf O O O O O O Hf Hf Hf O Hf O Hf Hf O Hf O O O O Hf O O O Hf Hf O O Hf O O O Hf O O Hf O O O Hf O O O O Li Sr Li O O Li O Sr Li Li O Li", "tags": "1110100111100111100000000110110111001101000010001111101001101001000010112221222212112121221121211111221121111122211211221122122112221211122212211111111111111", "positions_angstrom": [[0.169, 7.894, 12.138], [10.49, 9.491, 11.75], [5.963, 6.145, 9.264], [5.727, 4.44, 7.461], [1.354, 7.001, 11.546], [9.86, 3.636, 6.061], [4.069, 10.345, 7.8], [7.396, 7.992, 10.498], [3.806, 2.134, 13.37], [6.895, 3.821, 9.812], [5.766, 7.385, 12.446], [3.89, 1.062, 5.457], [5.192, 7.603, 6.245], [5.887, 0.972, 11.2], [0.963, 5.631, 10.664], [3.266, 5.717, 9.232], [1.734, 6.244, 9.353], [2.062, 2.992, 5.81], [9.553, 6.292, 6.219], [6.739, 4.906, 8.618], [4.602, 10.347, 6.254], [10.162, 10.208, 6.687], [0.714, 2.523, 7.997], [4.682, 3.587, 5.373], [3.867, 2.398, 7.716], [9.939, 0.057, 12.735], [2.458, 1.743, 12.412], [0.279, 1.008, 5.89], [8.954, 2.346, 9.301], [8.493, 8.663, 9.527], [3.622, 2.554, 6.096], [1.879, 7.716, 10.091], [4.996, 1.762, 12.267], [5.926, 8.271, 11.17], [6.201, 0.14, 6.422], [4.479, 6.776, 9.089], [2.76, 7.222, 14.124], [0.641, 1.65, 10.405], [4.22, 1.172, 8.742], [3.068, 0.873, 9.887], [7.399, 4.626, 5.485], [4.439, 8.884, 5.547], [8.222, 4.952, 7.932], [5.248, 6.187, 5.451], [5.533, 1.271, 9.608], [1.017, 6.368, 7.927], [5.783, 4.693, 5.868], [9.318, 7.638, 8.555], [8.117, 1.96, 13.879], [8.188, 3.465, 13.353], [1.558, 9.954, 11.351], [1.951, 1.02, 11.087], [9.198, 4.32, 14.3], [8.778, 4.847, 6.385], [5.764, 9.879, 11.506], [7.301, 9.563, 6.925], [8.658, 9.953, 6.146], [1.452, 6.709, 14.919], [6.819, 4.358, 13.645], [10.303, 7.266, 7.311], [7.392, 1.497, 11.179], [10.142, 0.188, 8.241], [4.367, 7.405, 7.616], [7.999, 2.842, 10.516], [7.586, 9.566, 8.527], [0.325, 8.695, 6.657], [10.347, 1.604, 9.008], [0.586, 2.57, 6.382], [8.654, 3.625, 11.764], [6.732, 8.081, 6.522], [9.55, 9.461, 10.42], [4.615, 8.038, 10.125], [9.341, 9.379, 20.465], [5.842, 6.656, 20.664], [2.342, 8.13, 22.05], [9.351, 0.474, 16.728], [4.083, 1.734, 22.474], [0.588, 0.294, 20.944], [5.835, 4.126, 20.467], [0.588, 5.542, 20.951], [9.135, 5.933, 16.587], [5.844, 8.129, 22.054], [2.626, 7.643, 17.375], [0.551, 1.578, 15.041], [7.589, 0.292, 20.951], [2.767, 8.827, 14.303], [7.587, 1.732, 22.479], [4.186, -0.036, 18.754], [0.592, 9.425, 22.417], [2.339, 6.655, 20.662], [7.397, 6.85, 14.835], [0.674, 1.386, 17.071], [2.338, 1.406, 20.658], [10.3, 8.308, 17.356], [9.336, 2.878, 22.055], [5.976, 9.336, 18.279], [10.292, 9.035, 14.903], [4.131, 6.637, 14.782], [9.258, 0.446, 14.621], [7.822, 3.634, 17.162], [2.336, 2.878, 22.051], [7.595, 9.425, 22.427], [2.772, 4.72, 16.55], [2.107, 10.377, 16.521], [4.091, 6.986, 22.474], [3.712, 3.658, 13.818], [4.108, 5.079, 18.706], [6.027, 4.039, 18.246], [1.359, 8.503, 16.119], [4.072, 6.358, 16.967], [0.588, 1.731, 22.475], [4.089, 5.543, 20.949], [9.34, 6.656, 20.663], [3.978, 0.915, 16.979], [2.16, 4.085, 18.314], [9.338, 1.409, 20.662], [9.328, 4.722, 18.201], [7.749, 8.564, 17.455], [4.093, 9.428, 22.425], [0.593, 6.983, 22.478], [10.734, 3.364, 17.394], [9.246, 9.74, 18.371], [5.847, 9.376, 20.469], [5.839, 1.405, 20.665], [7.528, 5.367, 18.901], [9.342, 8.129, 22.052], [7.588, 5.541, 20.952], [0.655, 5.389, 18.843], [7.512, 0.14, 18.895], [4.088, 0.292, 20.948], [7.579, 4.174, 22.428], [2.345, 9.377, 20.464], [3.83, 1.18, 14.67], [5.836, 2.88, 22.053], [2.466, 2.176, 17.776], [0.44, 0.301, 18.809], [7.619, 4.994, 15.587], [9.33, 4.128, 20.47], [7.593, 6.982, 22.479], [2.336, 4.127, 20.468], [8.712, 8.039, 15.813], [0.581, 4.174, 22.424], [4.084, 4.177, 22.425], [5.078, 2.55, 17.318], [7.804, 9.568, 14.782], [2.76, 9.012, 18.725], [1.058, 4.163, 14.891], [3.002, 9.213, 10.174], [5.281, 7.55, 17.913], [2.576, 6.728, 12.537], [4.894, 5.11, 13.647], [5.399, 10.105, 16.524], [5.516, 8.978, 14.447], [7.134, 6.324, 13.077], [2.092, 0.295, 14.541], [5.71, 5.044, 16.455], [4.316, 3.687, 15.783]]}, "run_times": ["melt and quench of 2 cells with the learned potential PET-MAD, 64 runs (157 atoms): 3,216 to 5,076 s each on 4 vCPUs (AMD EPYC).", "r²SCAN relaxation, 128 runs (157 atoms): 80 to 782 s each on 16 vCPUs (AMD EPYC, Intel Xeon).", "HSE06 single point, 4 runs (157 atoms): 375 to 654 s each on 16 vCPUs (AMD EPYC)."]}